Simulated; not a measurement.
{"formula": "Li3Al2", "space_group": "R-3m", "property": "relaxed structure and ground state", "method": {"name": "PBE", "program": "dft", "in_general": "The crystal is relaxed with density functional theory in a plane-wave PAW code, using PBE, a GGA functional, with spin. DFT starts from a learned potential's guess (PET-MAD or PET-OMat) where that lies near the starting structure, and from the starting structure too where the guess goes far. A few collinear magnetic orders are tried wherever a moment survives, and the relaxation keeps the starting symmetry unless such an order lowers it. All this is at 0 K, for perfectly ordered crystals, without zero-point energy, spin–orbit coupling, a Hubbard U or long-range dispersion forces."}, "values": {"volume_Å3_per_atom": 16.15, "density_g_per_cm3": 1.54, "formation_energy_eV_per_atom": -0.192, "band_gap_eV": 0.0, "magnetic_order": "none"}, "structure": {"cell": {"a": 4.454, "c": 14.094}, "sites": [["Li", "3a", 0, 0, 0], ["Li", "6c", 0, 0, 0.403], ["Al", "6c", 0, 0, 0.1976]], "relaxed_in": "PBE", "starting_structure": "a calculated one from the Materials Project", "before_relaxation": {"space_group": "R-3m", "cell": {"a": 4.434, "c": 14.119}, "sites": [["Li", "3a", 0, 0, 0], ["Li", "6c", 0, 0, 0.4022], ["Al", "6c", 0, 0, 0.1964]]}}, "notes_on_the_results": {"notes": ["Relaxed Li₃Al₂: space group R-3m, 5 atoms in the primitive cell, 16.15 Å³ per atom, 1.54 g/cm³", "Neighbours: Li1 has 6 Li at 2.75 Å and 8 Al (2 at 2.79 and 6 at 3.21 Å). Li2 has 7 Li (1 at 2.73, 3 at 2.75 and 3 at 3.24 Å) and 7 Al (3 at 2.74, 1 at 2.89 and 3 at 3.14 Å). Al has 3 Al at 2.72 Å and 11 Li at 2.74 to 3.21 Å.", "Formation energy: −0.192 eV per atom, from bcc Li (space group Im-3m) and fcc Al (space group Fm-3m).", "Magnetism: no moments survive from a start with parallel spins.", "Band gap (PBE): none, so it is a metal. The density of states at the Fermi level, averaged over about 0.1 eV, is 0.20 per eV per atom."]}, "run_times": {"this_calculation": ["PBE single point, 4 runs (5 atoms): from 4 s (100 k-points, spin-polarised) to 4 s (448 k-points, light settings) on 4 vCPUs (Intel Xeon), summing to 16 s.", "PBE relaxation, 2 runs (5 atoms): 7 s (11×11×11 k-mesh, 4 steps) and 8 s (675 k-points, 5 steps) on 4 vCPUs (Intel Xeon).", "PBE single point with band energies (5 atoms, 675 k-points, bands at 292 k-points): 5 s on 4 vCPUs (Intel Xeon).", "Together these used 2.4 vCPU-minutes."]}}